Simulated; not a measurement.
{"formula": "Mg2NiSi", "space_group": "P6_3/mmc", "property": "electric field gradients and quadrupole couplings", "method": {"name": "r²SCAN", "program": "our DFT code", "known_error": "In our tests on 74 crystals, 83 quadrupole couplings of various elements lay typically 10% from the measured ones, and within 25% four times in five, though small ones can be far off."}, "notes": ["The gradients are for atoms at rest. Vzz is the tensor's principal value of largest size. A coupling is the size of eQVzz/h, for the isotope's tabulated quadrupole moment Q (Stone, IAEA, INDC(NDS)-0833, 2021).", "The gradient at Ni is less sure than the known error says. In our repeats of gradients over 0.3 × 10²¹ V/m² that passed our other checks, our DFT code's and VASP's sizes differed by over a quarter at 17 of 48 sites of Ni and 12 of 44 of Ir, against 4% of all others."], "caution": "Some of these results are doubtful; see the notes after them.", "structure": {"cell": {"a": 4.088, "c": 8.63}, "sites": [["Mg", "4f", "1/3", "2/3", 0.5887], ["Ni", "2c", "1/3", "2/3", 0.25], ["Si", "2b", 0, 0, 0.25]], "relaxed_in": "r²SCAN", "starting_structure": "a calculated one from the Alexandria database"}, "values": {"sites": {"Mg": {"Vzz_1e21_V_per_m2": 0.32, "asymmetry": 0.0, "Vzz_axis": "along c (along its bonds to Mg and Ni)", "isotope": "25Mg", "quadrupole_coupling_size_MHz": 1.53, "highest_NQR_line_MHz": 0.46}, "Ni": {"Vzz_1e21_V_per_m2": 4.72, "asymmetry": 0.0, "isotope": "61Ni", "quadrupole_coupling_size_MHz": 18.5, "highest_NQR_line_MHz": 9.24}, "Si": {"Vzz_1e21_V_per_m2": 6.44, "asymmetry": 0.0}}}, "ground_state": {"method": "r²SCAN", "program": "our DFT code", "energy_above_hull_meV_per_atom": 65, "magnetic_order": "none"}, "notes_on_the_results": {"notes": ["At Ni and Si, a coarser mesh of k-points may change the gradient by up to a quarter, or by 0.04 × 10²¹ V/m² where it is small."]}, "run_times": {"this_property": ["Our DFT code, r²SCAN single point with electric field gradients (8 atoms, 4,000 k-points): 11 s on 16 vCPUs (AMD EPYC).", "Our DFT code, r²SCAN single point with electric field gradients (8 atoms, 2,048 k-points): 21 s on 4 vCPUs (AMD EPYC).", "Together these used 4.3 vCPU-minutes."]}}